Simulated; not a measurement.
{"formula": "Zn4In2O7", "space_group": "P6_3/mmc", "property": "Seebeck coefficient against doping and temperature", "of": {"carriers": "holes"}, "method": {"name": "Boltzmann equation at a constant relaxation time, on r²SCAN's bands with spin–orbit coupling", "program": "The DFT code and BoltzTraP2 26.3.1", "known_error": "In our only tests with gaps over 1 eV in r²SCAN, on three oxides and TiCoSb, whose gaps reach 2.2 eV, it fell short of all 14 measured coefficients, typically by a third. Our checks add no k-points between the lines that a note describes, so a value can occasionally be off by several times what they show, above all where many bands cross near an edge, as in a supercell."}, "notes": ["Each mass is that of one parabolic band with as many holes and the same conductivity or Seebeck coefficient. Those are of the holes alone, and count the undoped crystal's own among them.", "While one sign of carrier conducts, the coefficient depends on how the relaxation time changes with energy, and not on its length. The second set of values has scattering in proportion to the density of states, which in doped crystals missed measurements by more, nearly always falling short, and sometimes had the wrong sign.", "Doping only moves the Fermi level in the static crystal's bands, which is crude at 10²¹ per cm³. Phonon drag and polarons are left out, and whether the crystal can be so doped or so heated isn't calculated.", "The remaining notes are on the crystal's structure and ground state.", "The gap of an oxide of Zn, Cd, In or tetravalent Sn in r²SCAN is often half the real one."], "caution": "Some of these results are doubtful; see the notes after them.", "values": {"net_doping_per_cm3": [1e+18, 1e+19, 1e+20, 1e+21], "seebeck_coefficient_microvolt_per_K": {"300 K": [683, 486, 293, 125], "600 K": [779, 581, 384, 195], "900 K": [546, 627, 432, 238]}, "seebeck_coefficient_with_scattering_by_density_of_states_microvolt_per_K": {"300 K": [607, 410, 220, 84], "600 K": [708, 518, 323, 144], "900 K": [-692, 303, 374, 188]}, "seebeck_coefficient_by_axis_microvolt_per_K": {"a": {"300 K": [684, 486, 293, 124], "600 K": [779, 580, 383, 194], "900 K": [614, 626, 431, 237]}, "c": {"300 K": [null, null, null, null], "600 K": [null, null, null, null], "900 K": [null, null, null, null]}}, "conductivity_over_relaxation_time_1e18_per_ohm_m_s": {"300 K": [0.0075, 0.075, 0.74, 6.8], "600 K": [0.0065, 0.065, 0.64, 6.1], "900 K": [0.0069, 0.056, 0.56, 5.4]}, "conductivity_over_relaxation_time_by_axis_1e18_per_ohm_m_s": {"a": {"300 K": [0.011, 0.11, 1.1, 10], "600 K": [0.0096, 0.096, 0.95, 9.0], "900 K": [0.0096, 0.083, 0.83, 7.9]}, "c": {"300 K": [null, null, null, null], "600 K": [null, null, null, null], "900 K": [null, null, null, null]}}, "undoped_seebeck_coefficient_microvolt_per_K": {"600 K": -822, "900 K": -542}, "undoped_seebeck_coefficient_with_scattering_by_density_of_states_microvolt_per_K": {"600 K": -886, "900 K": -567}, "undoped_seebeck_coefficient_by_axis_microvolt_per_K": {"a": {"600 K": -776, "900 K": -520}, "c": {"600 K": null, "900 K": null}}, "undoped_conductivity_over_relaxation_time_1e18_per_ohm_m_s": {"600 K": 0.00018, "900 K": 0.012}, "undoped_conductivity_over_relaxation_time_by_axis_1e18_per_ohm_m_s": {"a": {"600 K": 0.00019, "900 K": 0.013}, "c": {"600 K": null, "900 K": null}}, "undoped_carriers_of_each_sign_per_cm3": {"600 K": 1400000000000000.0, "900 K": 1.1e+17}, "fermi_level_below_the_valence_band_top_eV": {"300 K": [-0.14, -0.08, -0.01, 0.07], "600 K": [-0.34, -0.22, -0.1, 0.04], "900 K": [-0.56, -0.38, -0.2, -0.01]}, "conductivity_mass_in_electron_masses": {"300 K": [3.7, 3.8, 3.8, 4.1], "600 K": [4.3, 4.4, 4.4, 4.6], "900 K": [5.0, 5.0, 5.0, 5.2]}, "seebeck_mass_in_electron_masses": {"300 K": [4.4, 4.4, 4.5, 4.7], "600 K": [4.6, 4.6, 4.6, 4.6], "900 K": [4.5, 4.5, 4.5, 4.4]}, "highest_power_factor_over_relaxation_time_1e10_W_per_m_K2_s": {"300 K": 11, "600 K": 23, "900 K": 31}, "doping_at_that_power_factor_per_cm3": {"300 K": 8e+20, "600 K": 1e+21, "900 K": 1e+21}, "seebeck_coefficient_at_that_power_factor_microvolt_per_K": {"300 K": 142, "600 K": 195, "900 K": 238}, "gap_of_these_bands_eV": 1.12}, "structure": {"cell": {"a": 3.388, "c": 33.008}, "sites": [["Zn", "4e", 0, 0, 0.1665], ["Zn", "4f", "1/3", "2/3", 0.0906], ["In", "2a", 0, 0, 0], ["In", "2c", "1/3", "2/3", 0.25], ["O", "2b", 0, 0, 0.25], ["O", "4e", 0, 0, 0.1071], ["O", "4f", "1/3", "2/3", 0.0314], ["O", "4f", "1/3", "2/3", 0.1836]], "relaxed_in": "r²SCAN", "starting_structure": "a calculated one from the Alexandria database"}, "ground_state": {"method": "r²SCAN", "program": "dft", "energy_above_hull_meV_per_atom": 79, "magnetic_order": "none"}, "notes_on_the_results": {"notes": ["The undoped crystal's own electrons and holes change the coefficient by 10 μV/K or more up to 10¹⁸ per cm³ at 900 K, and the second set's often at heavier doping and lower temperature too. Those values hang on the gap, and on giving electrons and holes the same relaxation time. r²SCAN usually makes a gap too narrow.", "The bands have a gap of 1.12 eV, against a gap of 1.13 eV without spin–orbit coupling.", "The sums count the calculated bands' states within 1.2 eV of the band edges, with BoltzTraP2's limit on the Fermi function's argument (fd._FD_XMAX) set to 60. For the second set, our script finds the mean squared velocity at each energy in bins of 0.005 meV, on up to eight randomly shifted k-meshes.", "BoltzTraP2 interpolated the bands from 162 k-points that symmetry leaves distinct, and misses further points near the edges by about 1 meV. The crystal's lattice planes lie up to 33.0 Å apart, so each k-point near a band edge was put on a line of 16 across the zone, at right angles to those planes. As a check, the sums were repeated with lines of half as many, and with a Fourier series that is smoother from one line to the next, each time with other random shifts. That changes the given tables of Seebeck coefficients and conductivities by 5% or less, with a coefficient's size taken as at least 86 μV/K and at most 500. Any that it changes by over 5%, or doesn't give, is null, as is an axis's coefficient wherever its conductivity is. So is any mass or power factor that rests on one, or itself changes by over 10%, or whose best doping isn't settled.", "The undoped values hang on the gap, and the coefficient above all on the assumption that electrons and holes have the same relaxation time. At 600 K they hold only for a perfect crystal, since a real one's defects can outnumber so few carriers. At 300 K so few carriers cross the gap that they aren't given.", "The values without an axis are for grains of all orientations side by side. It can conduct under 5% as well along c as it does at best, so the coefficient there is of little use, and a few carriers of the other sign can set it.", "The highest power factor is sought among the dopings of 10¹⁷ to 10²¹ per cm³ that give the coefficient the carriers' own sign, and leave the Fermi level within 0.5 eV of the gap. At 600 and 900 K it is still rising at one of those limits."]}, "run_times": {"this_property": ["r²SCAN+SOC single point with band energies, 3 runs (26 atoms, 49 k-points): from 13 s (bands at 3 k-points) to 29 s (bands at 32 k-points) on 16 vCPUs (AMD EPYC), summing to 70 s.", "r²SCAN+SOC single point with band energies (26 atoms, 49 k-points, bands at 129 k-points): 2.4 min on 16 vCPUs (Intel Xeon).", "BoltzTraP2, band interpolation and Boltzmann transport, 3 runs (26 atoms, 28 bands): from 38 s (90 irreducible k-points) to 2.7 min (162 irreducible k-points) on 4 vCPUs (AMD EPYC), summing to 5.5 min.", "Together these used 79 vCPU-minutes."]}}